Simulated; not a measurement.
{"formula": "Al2SiO4(OH)2", "space_group": "Pnma", "property": "the elastic constants, and the bulk, shear and Young's moduli", "method": {"name": "small strains, starting from the crystal as relaxed in MS2", "program": "VASP 6.6.1", "run_in": "MS2", "as_run": ["VASP strained the relaxed crystal, in MS2."], "in_general": "The cell is strained slightly along each independent direction, its atoms are relaxed, and the elastic constants are read from the stresses, in the ground state's own method and magnetic order. The moduli are Hill's means for a dense polycrystal at 0 K. They say how a perfect crystal gives at first, and nothing of when it yields or breaks. Our DFT code, VASP or ABINIT gives the forces and stresses, and our own scripts fit the constants to them. Outside our DFT code they also relax the atoms, and they correct VASP's stress for its cutoff.", "caveats": ["The real crystal has each H in one of two places at random. This is an ordered model of it."]}, "notes": ["VASP strained the relaxed crystal, in MS2."], "values": {"bulk_modulus_in_GPa": 163, "shear_modulus_in_GPa": 110, "Young's_modulus_in_GPa": 270}, "structure": {"cell": {"a": 8.946, "b": 8.528, "c": 4.667}, "sites": [["Al", "8d", 0.13, 0.0808, 0.0958], ["H", "8d", 0.2211, 0.1351, 0.5535], ["Si", "4c", 0.4391, 0.25, 0.8978], ["O", "4c", 0.0301, 0.25, 0.2958], ["O", "4c", 0.254, 0.25, 0.932], ["O", "8d", 0.0076, 0.5949, 0.2122], ["O", "8d", 0.2482, 0.5624, 0.9074]], "relaxed_in": "MS2", "starting_structure": "a calculated one from the Open Quantum Materials Database"}, "notes_on_the_results": {"notes": ["Elastic constants in GPa (atoms relaxed under strains of about 1%, x along a and y in the plane of a and b): C₁₁ = 350, C₁₂ = 85.3, C₁₃ = 121, C₂₂ = 284, C₂₃ = 72.2, C₃₃ = 287, C₄₄ = 115, C₅₅ = 125, C₆₆ = 101.", "A polycrystal, by Hill's mean: bulk modulus 163 GPa, shear modulus 110 GPa, Young's modulus 270 GPa, Poisson's ratio 0.22."]}, "run_times": {"this_calculation": ["The learned potential PET-OMat, finite-difference Hessian to precondition DFT's relaxation, 7 runs (44 atoms): 13 to 20 s each on 4 vCPUs, summing to 2.1 min.", "VASP, MS2 relaxation in a fixed cell for the elastic constants, 7 runs (44 atoms, 54 k-points): from 6.2 min (2 steps) to 30 min (11 steps) on 16 vCPUs (AMD EPYC), summing to 2.7 h.", "Together these used 44 vCPU-hours."]}}